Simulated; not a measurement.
{"formula": "Ca4BiTe2I", "space_group": "I4/mmm", "property": "effective masses", "method": {"name": "r²SCAN+rVV10 without spin–orbit coupling or phonons, as the bare bands' conductivity masses, averaged over each edge's carriers at 300 K", "program": "The DFT code and BoltzTraP2 26.3.1", "known_error": "Without spin–orbit coupling, masses in compounds of Tl, Pb, Bi, Po or At can be far off, and in our tests on two lead chalcogenides were about four times the measured ones or more."}, "notes": ["A carrier's mass is the harmonic mean over directions.", "The distance to the next band is the least at one k-point, among the states within 0.1 eV of the edge.", "Spin–orbit coupling on its heavy atoms can change the masses markedly.", "The remaining notes are on the crystal's structure and ground state.", "Without spin–orbit coupling, the gap in r²SCAN+rVV10 of a compound of Pb, Bi or Po can be far wider than the real one, as it is in PbTe and Bi₂Te₃.", "With spin–orbit coupling a gap in r²SCAN+rVV10 is usually too narrow, so it needn't be nearer the real one than the gap without."], "structure": {"cell": {"a": 6.381, "c": 12.937}, "sites": [["Ca", "4c", 0, 0.5, 0], ["Ca", "4e", 0, 0, 0.2368], ["Bi", "2a", 0, 0, 0], ["Te", "4d", 0, 0.5, 0.25], ["I", "2b", 0, 0, 0.5]], "relaxed_in": "r²SCAN+rVV10", "starting_structure": "a calculated one from the Alexandria database"}, "values": {"electron_mass_mₑ": 0.36, "electron_masses_by_direction_mₑ": {"in the ab plane": 0.31, "along c": 0.5}, "electron_density_of_states_mass_mₑ": 0.63, "effective_density_of_conduction_states_at_300_K_per_cm3": 1.2e+19, "conduction_bottom_at": "Γ", "distance_to_the_next_conduction_band_eV": 0.0, "hole_mass_mₑ": 0.62, "hole_masses_by_direction_mₑ": {"in the ab plane": 1.3, "along c": 0.3}, "hole_density_of_states_mass_mₑ": 0.73, "effective_density_of_valence_states_at_300_K_per_cm3": 1.6e+19, "valence_top_at": "Γ", "distance_to_the_next_valence_band_eV": 0.1}, "ground_state": {"method": "r²SCAN+rVV10", "program": "dft", "energy_above_hull_meV_per_atom": 16, "magnetic_order": "none"}, "run_times": {"this_property": ["r²SCAN+rVV10 single point with band energies (8 atoms, 32 k-points, bands at 27 k-points): 15 s on 4 vCPUs (Intel Xeon).", "r²SCAN+rVV10 single point with band energies, 5 runs (8 atoms, 32 k-points): from 8 s (bands at 94 k-points) to 21 s (bands at 222 k-points) on 16 vCPUs, summing to 64 s.", "BoltzTraP2, band interpolation and Boltzmann transport (8 atoms, 6 bands, 477 irreducible k-points): 12 s on 4 vCPUs (Intel Xeon).", "Together these used 19 vCPU-minutes."]}}